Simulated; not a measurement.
{"formula": "Ac2Mn2As2O3", "space_group": "I4/mmm", "property": "relaxed structure and formation energy", "method": {"name": "r²SCAN", "program": "dft", "known_error": "On oxides and halides in our tests, it missed measured formation enthalpies by 0.07 eV per atom and volumes by 1% on average."}, "notes": ["A learned potential took the relaxation's first steps, and DFT finished it. No distortion of lower symmetry was looked for, except any that an order of spins or orbitals brings, so the crystal may be unstable against one.", "The values with spin–orbit coupling rest on a further run, with no atom moved and the spins started along c. All the others leave it out.", "The hull is built from a list of measured and predicted phases of these elements, in the same method. Most of those were relaxed by a learned potential and then loosely by DFT, which in a few left the potential's cell as it was.", "In our tests the cohesive energies of 22 transition metals missed by 0.4 eV per atom on average, and a compound carries its elements' errors in proportion.", "The states at the Fermi level are averaged over about 0.1 eV.", "A label such as O1 counts that element's sites, in the structure's order.", "Our list of phases has no other structure of this formula, so none was compared.", "Actinium has no stable isotope, so this crystal is radioactive.", "Without a U, r²SCAN can turn an insulating oxide or halide with moments into a metal.", "r²SCAN can give a metal moments that are too large, or that the real one lacks, and can choose the wrong order."], "caution": "Some of these results are doubtful; see the notes after them.", "structure": {"cell": {"a": 4.193, "c": 18.778}, "sites": [["Mn", "4c", 0, 0.5, 0], ["Ac", "4e", 0, 0, 0.1809], ["As", "4e", 0, 0, 0.4128], ["O", "2a", 0, 0, 0], ["O", "4d", 0, 0.5, 0.25]], "relaxed_in": "r²SCAN", "before_relaxation": {"source": "a calculated one from the Alexandria database", "space_group": "I4/mmm", "cell": {"a": 4.326, "c": 18.122}, "sites": [["Mn", "4c", 0, 0.5, 0], ["Ac", "4e", 0, 0, 0.1811], ["As", "4e", 0, 0, 0.4102], ["O", "2a", 0, 0, 0], ["O", "4d", 0, 0.5, 0.25]]}}, "values": {"formation_energy_eV_per_atom": -2.177, "energy_above_hull_meV_per_atom": 116, "cohesive_energy_eV_per_atom": 5.26, "band_gap_eV": 0.0, "states_at_fermi_level_per_eV_per_atom": 0.21, "unenhanced_sommerfeld_coefficient_mJ_per_K2_per_mol_of_atoms": 0.5, "density_g_per_cm3": 7.66, "volume_Å3_per_atom": 18.35, "magnetic_order": "ferromagnetic", "kind_of_order_is_decided_in_this_method": false, "net_moment_μB_per_formula_unit": 7.99, "formation_energy_with_spin_orbit_eV_per_atom": -2.176, "band_gap_with_spin_orbit_eV": 0.0, "states_at_fermi_level_with_spin_orbit_per_eV_per_atom": 0.22, "dimensions_of_bonding": 3, "is_polar": false, "nearest_neighbours_Å": {"Mn–O": 2.1, "Ac–O": 2.47, "Mn–As": 2.66}, "neighbours": {"Mn": "2 O at 2.10 Å (180° apart), 4 As at 2.66 Å and 4 Mn at 2.97 Å [MnO₂As₄ octahedron, angles 76 to 104°]", "Ac": "5 O (4 at 2.47 and 1 at 3.40 Å) and 4 As at 3.45 Å", "As": "4 Mn at 2.66 Å and 4 Ac at 3.45 Å", "O1": "4 Mn at 2.10 Å and 2 Ac at 3.40 Å", "O2": "4 Ac at 2.47 Å"}, "shortest_distances_of_other_pairs_Å": {"Ac–Ac": 3.94, "Mn–Ac": 3.99}, "lowest_mixture_of_other_formulas": [{"formula": "AcMnAsO", "space_group": "P4/nmm", "share_of_atoms": 0.667, "formation_energy_eV_per_atom": -2.181, "structure_is_from": "our own calculations"}, {"formula": "AcMnO3", "space_group": "R-3c", "share_of_atoms": 0.278, "formation_energy_eV_per_atom": -3.02, "structure_is_by_analogy": true}, {"formula": "As", "share_of_atoms": 0.056}], "energy_above_that_mixture_meV_per_atom": 116}, "notes_on_the_results": {"notes": ["Through its 4 As and 2 O, Mn shares faces with 4 Mn and 4 Ac, edges with 2 Mn, and corners with 2 Mn (Mn–O–Mn 180°) and 8 Ac. Through its 4 As and 5 O, Ac shares faces with 4 Mn and 4 Ac, edges with 4 Ac, and corners with 8 Mn and 5 Ac.", "The formation energy is relative to antiferromagnetic δ-Mn (lower in r²SCAN than its usual form), fcc Ac, black As (not its usual form) and O₂ molecules.", "The magnetic order is undecided, since the lowest states are too close to rank with confidence.", "Its electrons could fill whole bands, but these overlap the next by at least 0.97 eV."]}, "run_times": {"relaxation_and_ground_state": ["The learned potential PET-OMat, first guess at the structure, which DFT may not use (9 atoms): 11 s on 4 vCPUs (AMD EPYC).", "r²SCAN single point, 5 runs (9 atoms, spin-polarised): from 26 s (392 k-points, light settings) to 89 s (576 k-points, light settings) on 4 vCPUs, summing to 3.5 min.", "r²SCAN single point, 10 runs (spin-polarised): from 16 s (9 atoms, 400 k-points, light settings) to 3.6 min (36 atoms, 144 k-points, light settings) on 16 vCPUs, summing to 10 min.", "r²SCAN relaxation, 5 runs (spin-polarised): from 80 s (9 atoms, 243 k-points, 7 steps) to 9.4 min (36 atoms, 80 k-points, 10 steps) on 16 vCPUs (Intel Xeon), summing to 19 min.", "r²SCAN single point with band energies, 2 runs (9 atoms, 576 k-points, spin-polarised): 35 s (bands at 157 k-points) and 52 s (bands at 11 k-points) on 16 vCPUs (Intel Xeon).", "r²SCAN single point with density of states (9 atoms, 147 k-points, 1,176-point k-mesh for the density of states, spin-polarised): 18 s on 16 vCPUs (Intel Xeon).", "r²SCAN+SOC single point with density of states (9 atoms, 147 k-points, 1,176-point k-mesh for the density of states): 2.6 min on 16 vCPUs (Intel Xeon).", "Together these used 9.3 vCPU-hours."]}}